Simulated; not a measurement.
{"formula": "CoNiAs6", "space_group": "C2/m", "property": "a calculation that gave no result", "of": {"calculation": "a search for hops in a learned potential", "settings": {"ion": "As", "by": "vacancy"}}, "method": {"name": "a search for hops in a learned potential, for the crystal as relaxed in r²SCAN", "program": "UPET 0.3.1, and the DFT code"}, "notes": ["The remaining notes are on the crystal's structure and ground state.", "r²SCAN puts the magnetic metals Cr, Fe and Co too low in energy beside many of their compounds, so one that has been made can seem unstable, most of all where that element is among its competing phases."], "structure": {"cell": {"a": 11.658, "b": 8.264, "c": 8.266, "beta": 134.81}, "sites": [["Co", "4e", 0.25, 0.25, 0], ["Ni", "4f", 0.25, 0.25, 0.5], ["As", "4i", 0.1533, 0, 0.3038], ["As", "4i", 0.1583, 0, 0.0082], ["As", "8j", 0.0028, 0.3498, 0.847], ["As", "8j", 0.1504, 0.156, 0.6534]], "relaxed_in": "r²SCAN", "starting_structure": "a calculated one from the Alexandria database"}, "ground_state": {"method": "r²SCAN", "program": "dft", "energy_above_hull_meV_per_atom": 22, "magnetic_order": "none"}, "notes_on_the_results": {"notes": ["No barrier is given for As by vacancies, since the lowest path that was found between As's own sites needs a hop of 3.17 Å, while Co's lie 2.33 Å from them, so that a cycle of jumps through those, which isn't tried, may be lower. So DFT had no sound path to calculate. The search ran in the learned potential PET-MAD, in a supercell of 64 atoms that repeats every 11.7 Å, with the crystal's lattice held. The vacancy and its saddles were then relaxed again in a cell of 320 atoms (16.5 Å), whose energies are given. The vacancy is lowest at As1. It is 0.31 eV higher at As3, 0.34 eV higher at As4 and 0.61 eV higher at As2. Energies are counted from the vacancy's lowest form. The vacancy's lowest hops are one from As3 to As3, of 2.48 Å along b, with its saddle at 1.20 eV; one from As1 to As2, of 2.49 Å along c, at 1.21 eV; one from As1 to As2, of 2.58 Å along [101], at 1.23 eV; one from As3 to As3, of 2.58 Å along c, at 1.24 eV; one from As4 to As4, of 2.49 Å along [101], at 1.24 eV. Of 28 candidate hops, 18 were followed to a saddle. As the potential relaxes them, without DFT, the hops that it followed to a saddle cross the crystal along b at 1.36 eV, which fails a check and may be far off. That figure doesn't count as a value. Every barrier, place, length and energy here, but the perfect crystal's, comes from structures that the learned potential relaxed and DFT didn't. Within one search, any second potential only recalculates the energies, with no atom moved, and its figures aren't given here."]}, "run_times": {"this_calculation": ["The learned potential PET-MAD, relaxations and nudged elastic bands for a vacancy's hops, then single points of the smaller cell in PET-OMat (63 atoms, at least 18 paths, minima and saddles relaxed again with 319 atoms): 4.6 min on 16 vCPUs (Intel Xeon)."]}}